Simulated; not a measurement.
{"formula": "Y2ZnMnO6", "space_group": "P2_1/c", "property": "magnetic ground state among collinear orders", "method": {"name": "r²SCAN+U (U = 1.7 eV on Mn)", "program": "dft", "known_error": "On oxides and halides with a U in our tests, it told rightly whether a magnet has a net moment or is an antiferromagnet in 158 of 184, missed measured ordered moments by 0.3 μB on average, and gave an order to 10 of 11 that really have none. Its competing phases and elements may have used one too. Put on one zero, their energies agreed within 0.13 meV per atom in nine of ten, but about one magnetic run in fifty ended in another state."}, "notes": ["The moments are spins alone, and a site's is that within a sphere whose radius is about 0.4 of its atom's shortest bond.", "In our tests on oxides, the gap in r²SCAN with a U missed measured ones by 0.5 eV on average, and was about as often too wide as too narrow."], "caution": "Some of these results are doubtful; see the notes after them.", "structure": {"cell": {"a": 5.246, "b": 5.579, "c": 9.141, "beta": 124.71}, "sites": [["Y", "4e", 0.2298, 0.0713, 0.7487], ["Zn", "2a", 0, 0, 0], ["Mn", "2d", 0.5, 0, 0.5], ["O", "4e", 0.1518, 0.184, 0.4478], ["O", "4e", 0.2627, 0.7095, 0.4416], ["O", "4e", 0.3685, 0.0381, 0.2599]], "relaxed_in": "r²SCAN+U (U = 1.7 eV on Mn)", "starting_structure": "a calculated one from the Alexandria database"}, "values": {"magnetic_order": "ferromagnetic", "kind_of_order_is_decided_in_this_method": true, "net_moment_μB_per_formula_unit": 3.0, "magnetisation_T": 0.32, "site_moments_μB": {"Mn": 2.62}, "list_of_orders": [{"order": "parallel spins", "energy_meV_per_magnetic_atom": 0}, {"order": "spins opposed in none of the Mn–Mn pairs at 5.25 Å, half at 5.35 Å and none at 5.58 Å", "energy_meV_per_magnetic_atom": 0.9}, {"order": "spins opposed in none of the Mn–Mn pairs at 5.25 Å, half at 5.35 Å and all at 5.58 Å", "energy_meV_per_magnetic_atom": 1.0}, {"order": "spins opposed in all of the Mn–Mn pairs at 5.25 Å, all at 5.35 Å and none at 5.58 Å", "energy_meV_per_magnetic_atom": 1.3}]}, "ground_state": {"method": "r²SCAN+U", "program": "dft", "energy_above_hull_meV_per_atom": 0}, "notes_on_the_results": {"notes": ["By their coarse meshes of k-points, the list's energies can be several meV off.", "This is the lowest state found from nine collinear starts. The list's distances and energies, per Mn, are from rougher runs with fewer k-points, on the structure relaxed from parallel spins. With the full k-points, and relaxed only where that promised a gain, the best other state of short period lies 1.3 meV per Mn higher. An order that turns over less often, as with two layers up and two down, lies closer to parallel spins, at +0.9 meV per Mn with the full k-points, but isn't counted as the best other state. At least one more order whose period is longer than the shortest in its direction lies closer too, and isn't counted either. The list leaves out further states, from +1.8 up."]}}